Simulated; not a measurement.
{"formula": "PtCrGeO6", "space_group": "P4_2nm", "property": "band gap", "method": {"name": "HSE06, without phonons or spin–orbit coupling, but for the values that name the coupling", "program": "dft", "known_error": "In our tests on 44 magnetic insulators of 3d metals, HSE06 missed the measured gap, mostly an edge of absorption, by 0.7 eV on average, and was usually too wide."}, "notes": ["The least direct gap is taken within one spin.", "HSE06's band edges were sought on its k-mesh, at points where the ground state's bands lie at or near their edges, and where its own levels pointed to a narrower gap. So a place that symmetry doesn't fix is usually taken from those bands, and is only rough.", "HSE06 can hold up moments and open a false gap in a compound that is really a metal, as many with one d electron or a mixed valence are.", "That is with the moments along c, and is only an estimate, since a magnet's band edges may be other states in the two methods.", "Coordinates of k are in the reciprocal axes of the conventional cell.", "The remaining notes are on the crystal's structure and ground state.", "r²SCAN can choose the wrong magnetic order, or give one to a crystal that really has none."], "structure": {"cell": {"a": 4.453, "c": 8.969}, "sites": [["Pt", "2a", 0, 0, 0], ["Cr", "2a", 0, 0, 0.3334], ["Ge", "2a", 0, 0, 0.6653], ["O", "4c", 0.1867, 0.1867, 0.5019], ["O", "4c", 0.1968, 0.1968, 0.8264], ["O", "4c", 0.1996, 0.1996, 0.1728]], "relaxed_in": "r²SCAN", "starting_structure": "a calculated one from the Alexandria database"}, "values": {"band_gap_eV": 1.55, "gap_type": "indirect, but nearly direct", "valence_top_at": "near k = (0.5, 0.16, 0.5)", "conduction_bottom_at": "R", "least_direct_gap_eV": 1.57, "least_direct_gap_at": "near k = (0.5, 0.14, 0.5)", "band_gap_with_spin_orbit_eV": 1.54}, "ground_state": {"method": "r²SCAN", "program": "dft", "energy_above_hull_meV_per_atom": 14, "band_gap_eV": 0.14, "band_gap_with_spin_orbit_eV": 0.13, "magnetic_order": "ferromagnetic"}, "notes_on_the_results": {"notes": ["At their nearest, the two edges' k-points lie 0.23 Å⁻¹ apart.", "Both edges belong to the majority spin.", "The gap with spin–orbit coupling is HSE06's, less the 0.01 eV that the coupling takes from the gap in r²SCAN on this structure.", "The coupling changes the ground state's gap by at most a third, and on average narrows its direct gaps by under a third of the least one, so the bands are taken not to be inverted by it."]}, "run_times": {"this_property": ["HSE06 single point with band energies (18 atoms, 75 k-points, bands at 10 k-points, spin-polarised): 60 s on 16 vCPUs (AMD EPYC)."]}}